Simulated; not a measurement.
{"formula": "Rb3Sc(BO3)2", "space_group": "P-3m1", "property": "orbital make-up of the electronic states", "method": {"name": "r²SCAN, with Löwdin's projections of the states", "program": "our DFT code", "known_error": "In our tests on 61 crystals, our DFT code and VASP agreed within 0.05 eV on a centre and 1 point on a share nine times in ten, but another choice of orbitals often changes a share by 10 to 60% of itself, and typically moves a centre by 0.1 eV, or by 0.3 for an early metal's d and 0.7 for a metal's p."}, "notes": ["Our DFT code projects the states on free atoms' orbitals, made orthogonal by Löwdin's method, and our own script averages over energy, so counts and shares are approximate.", "A shell's centre is the mean energy of the middle 80% of its filled states, over all its element's atoms, and its marks are the means around their 10% and 90% points. Its count includes its share of the bonds, so a formally empty shell has one too.", "What a shell has below the lowest energy that is counted, as in the 2s bands of N, O and F, is left out, so its count can be short.", "Energies are from the valence-band top, and states are counted down to −12 eV, or −17 for Rb 4p. A shell may have gaps between its marks, so its centre is a mean and needn't be a level. Weight in a distant band can pull a mark far out, and the centre too.", "The shares of the highest filled and the lowest empty state are means over any states that are degenerate with them. Those within 0.3 eV can differ, since a flatter band nearby can outweigh that state.", "The d shell of Sc is wide enough to take in part of the neighbours' states, so its weight in the filled states can be too high.", "These states are calculated without spin–orbit coupling, which would split Rb 4p.", "The remaining notes are on the crystal's structure and ground state.", "The gap in r²SCAN is typically 20 to 30% too narrow, by our tests."], "caution": "Some of these results are doubtful; see the notes after them.", "values": {"filled_shells": {"Rb 4p": {"electrons_per_atom": 5.9, "centre_eV": -10.05, "lower_mark_eV": -10.8, "upper_mark_eV": -9.4}, "Sc 3d": {"electrons_per_atom": 1.2, "centre_eV": -3.33, "lower_mark_eV": -6.2, "upper_mark_eV": -1.3}, "B 2p": {"electrons_per_atom": 1.1, "centre_eV": -4.32, "lower_mark_eV": -5.7, "upper_mark_eV": -3.6}, "O 2p": {"electrons_per_atom": 5.1, "centre_eV": -2.69, "lower_mark_eV": -5.6, "upper_mark_eV": -0.8}}, "shares_within_0.3_eV_of_the_valence_band_top_percent": {"O 2p": 98, "the rest": 1}, "shares_within_0.3_eV_of_the_conduction_band_bottom_percent": {"Sc 3d": 15, "B 2p": 3, "O 2p": 2, "the rest": 79}, "shares_of_the_highest_filled_state_percent": {"O 2p": 99, "the rest": 1}, "shares_of_the_lowest_empty_state_percent": {"Sc 3d": 13, "B 2p": 3, "O 2p": 1, "the rest": 83}}, "structure": {"cell": {"a": 5.445, "c": 6.961}, "sites": [["Rb", "1a", 0, 0, 0], ["Rb", "2d", "1/3", "2/3", 0.2371], ["Sc", "1b", 0, 0, 0.5], ["B", "2d", "1/3", "2/3", 0.6751], ["O", "6i", 0.1861, 0.8139, 0.6773]], "relaxed_in": "r²SCAN", "starting_structure": "a calculated one from the Alexandria database"}, "ground_state": {"method": "r²SCAN", "program": "our DFT code", "energy_above_hull_meV_per_atom": 12, "magnetic_order": "none"}, "notes_on_the_results": {"notes": ["The highest energy at which Rb 4p holds most of the states is −9.43 eV, and the next band begins 2.70 eV above that.", "The rest of the states lies in shells that aren't named, such as most elements' outer s, or in no orbital, as between the atoms. At the conduction-band bottom it is so large that the named shells are a poor description. Most metals' empty p shells aren't projected on, so their neighbours' counts and shares take in part of that weight."]}, "run_times": {"this_property": ["Our DFT code, r²SCAN single point with density of states (12 atoms, 144 k-points, 1,152-point k-mesh for the density of states): 11 s on 16 vCPUs (Intel Xeon)."]}}